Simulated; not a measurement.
{"material": "amorphous Si₂N₂O", "defect": "electrons trapped by the film itself, singly and as a closed-shell pair", "method": "These results are calculated by density functional theory, in the hybrid HSE06 unless a key names another functional. The film is modelled by 6 periodic cells, with no surface, which were chosen from 32 for a low energy, a wide gap and few dangling bonds. First the learned potential PET-MAD-S 1.6 quenched 1 from the melt at about 60 K/ps, with springs to keep hot anions from pairing; learned NEP potentials quenched 5 from the melt at about 4 K/ps and a chosen density, with springs against gas molecules, and the learned PET-MAD-S 1.6 annealed those. r²SCAN then aged each by keeping whichever of over 100 local disturbances lowered it, and r²SCAN+rVV10 relaxed it to zero stress. Plain r²SCAN then relaxed its atoms once more. Each site is one cell, with the deepest trap that was found in it at each charge. A pair can lie elsewhere than a single carrier, or switch several bonds, so U needn't be one trap's. Our plane-wave PAW DFT code relaxed each charge at fixed volume and spin, first in r²SCAN (500 eV) from distorted starts and from the neighbouring charges' structures, and then in HSE06 (450 eV) from the best of those, at the k-point (¼, ¼, ¼), with Γ too for the band edges. Spin–orbit coupling and zero-point motion are left out. Charged cells have Kumagai and Oba's correction, and vertical levels that of Gake et al., both in our own code, with the film's dielectric constants from perturbation theory in r²SCAN, at Γ in one to three of its cells.", "known_error": "In our tests, mostly on vacancies, H and main-group guests in oxides and nitrides, a site's thermodynamic level in HSE06 moved by 0.05 eV in VASP at the same structures (root mean square), by 0.2 in a cell four times as large, and by 0.2 with 60% more starts, which moved a mean of six sites by 0.1. Most hardly moved, and a few by 1 eV or more. Those starts moved HSE06's vertical levels by 0.4 eV, and formation energies in both HSE06 and r²SCAN by 0.2, apart from two sites in Si₃N₄. Where we compared them, HSE06's gaps of such cells lay from about 1.5 eV under measured ones (SiO₂ and AlN) to about 1 over (Nb₂O₅), so whether a level near an edge is in a real film's gap isn't settled.", "check_against_measurements": "We found no measured level of an identified defect in an amorphous nitride. In HSE06, eleven vertical levels in amorphous oxides were 0.9 eV from measured absorption, photoemission and detrapping energies (root mean square), which misses our bar of 0.6, though an absorption also has the attraction that these leave out. The error in a change was 1.2 eV, against 2.1 for predicting none. HSE06's thermodynamic levels in two silicate glasses failed against redox potentials in melts: under 80% of pairs were in order, and changes were worse than predicting none. A melt compensates each charge and these cells don't, and the errors follow the defect's charge, by about 1 eV for each unit.", "definitions": "A level is the Fermi level at which two relaxed charges are equal in energy, whatever barrier lies between them. A vertical level keeps the atoms of its first charge, and has no attraction between electron and hole. Each method's edges are its own highest filled and lowest empty levels of the same cell with nothing added. They can be tail states, and they and the film's own traps can lie on the miscoordinated atoms that a fast quench leaves. U is the level at which a charge gains an electron less that at which it loses one. A carrier counts as spread if under about half of it lies in a sphere of 15 atoms' volume. So small a cell can't hold a shallow, hydrogen-like state. A state with no unpaired electron is spin-restricted. Each method has its own state of each charge, which is the lowest that it found, except that one with a spread carrier has to be 0.7 eV lower to count. Charges that weren't tried can be lower, as the film itself can trap further carriers. A bond is any contact within 0.45 Å of the covalent radii's sum that no third atom bridges at over 80°. An atom's spin or share is that in its Voronoi cell.", "charges_tried": ["0", "−1", "−2"], "site": "1 of 6", "the_host_cells_atoms_by_number_of_bonds_in_r2scan": {"N": {"3": 44}, "O": {"2": 22}, "Si": {"4": 44}}, "structure_before_relaxing_made_from_the_r2scan_host": {"lattice_angstrom": [[11.022, -0.137, 0.061], [-0.137, 10.921, 0.035], [0.061, 0.035, 10.791]], "positions_angstrom": {"N1": [3.45, 0.89, 3.95], "N2": [7.99, 3.3, 9.17], "N3": [1.53, 9.65, 4.34], "N4": [6.12, 5.06, 7.89], "N5": [3.49, 0.44, 9.02], "N6": [10.26, 2.83, 3.14], "N7": [5.55, 7.4, 6.23], "N8": [6.37, 1.04, 4.39], "N9": [5.03, 4.61, 10.49], "N10": [3.64, 9.05, 10.58], "N11": [4.93, 0.68, 6.58], "N12": [4.88, 2.7, 8.5], "N13": [4.54, 2.79, 2.05], "N14": [6.62, 2.12, 0.44], "N15": [1.38, 8.79, 1.58], "N16": [0.16, 9.2, 6.72], "N17": [6.08, 4.74, 2.17], "N18": [4.64, 6.94, 9.14], "N19": [0.5, 1.02, 10.42], "N20": [4.67, 9.4, 4.94], "N21": [1.73, 7.89, 9.53], "N22": [10.86, 1.03, 7.78], "N23": [0.22, 6.28, 5.93], "N24": [6.95, 2.76, 6.6], "N25": [2.53, 2.38, 7.16], "N26": [7.3, 9.43, 4.46], "N27": [10.36, 9.59, 9.31], "N28": [8.84, 5.11, 7.34], "N29": [10.56, 7.89, 3.03], "N30": [3.05, 0.75, 0.91], "N31": [2.53, 7.8, 6.18], "N32": [8.3, 6.75, 2.13], "N33": [10.37, 7.36, 0.24], "N34": [9.1, 0.98, 10.05], "N35": [9.21, 7.87, 5.26], "N36": [0.75, 1.43, 5.12], "N37": [8.6, 5.72, 10.04], "N38": [2.05, 6.96, 3.7], "N39": [0.64, 3.85, 7.04], "N40": [9.26, 0.19, 4.24], "N41": [9.79, 4.44, 0.94], "N42": [3.1, 6.57, 0.95], "N43": [4.09, 9.12, 7.78], "N44": [10.11, 7.2, 8.21], "O45": [8.88, 10.09, 6.84], "O46": [9.87, 9.85, 1.2], "O47": [10.54, 3.34, 9.5], "O48": [2.37, 10.61, 6.56], "O49": [6.84, 0.93, 8.58], "O50": [6.06, 7.17, 3.55], "O51": [3.49, 4.93, 3.18], "O52": [5.25, 3.57, 4.64], "O53": [3.29, 4.76, 8.22], "O54": [2.64, 5.07, 5.75], "O55": [0.96, 5.16, 2.22], "O56": [7.74, 3.3, 3.99], "O57": [2.48, 2.73, 9.91], "O58": [1.22, 2.88, 1.32], "O59": [0.76, 0.7, 2.84], "O60": [7.61, 0.08, 2.02], "O61": [5.17, 0.2, 2.26], "O62": [9.73, 3.52, 5.61], "O63": [5.55, 10.76, 10.72], "O64": [5.86, 6.99, 0.84], "O65": [9.43, 5.41, 3.97], "O66": [7.38, 7.38, 8.23], "Si67": [5.92, 6.76, 7.84], "Si68": [9.25, 3.81, 4.11], "Si69": [10.39, 4.69, 6.56], "Si70": [5.65, 3.52, 0.91], "Si71": [5.9, 1.73, 7.52], "Si72": [6.59, 2.67, 4.93], "Si73": [6.59, 6.4, 2.18], "Si74": [6.31, 0.56, 1.16], "Si75": [4.82, 4.06, 3.15], "Si76": [1.79, 0.45, 4.12], "Si77": [10.37, 7.54, 6.53], "Si78": [-0.01, 8.1, 9.4], "Si79": [3.89, 10.71, 10.58], "Si80": [7.62, 0.06, 3.66], "Si81": [3.29, 2.1, 8.67], "Si82": [8.79, 9.6, 5.28], "Si83": [3.92, 1.23, 2.32], "Si84": [9.26, 6.14, 0.75], "Si85": [4.81, 4.37, 8.78], "Si86": [4.87, 0.24, 4.88], "Si87": [9.22, 4.12, 10.12], "Si88": [6.03, 8.3, 4.73], "Si89": [10.08, 10.69, 10.61], "Si90": [1.87, 6.44, 5.35], "Si91": [4.15, 8.36, 6.25], "Si92": [1.65, 9.28, 5.99], "Si93": [9.28, 7.0, 3.66], "Si94": [0.86, 2.12, 6.69], "Si95": [7.5, 4.04, 7.65], "Si96": [10.61, 1.26, 3.86], "Si97": [2.34, 4.12, 7.06], "Si98": [3.67, 10.72, 7.55], "Si99": [4.69, 6.29, 10.82], "Si100": [10.53, 1.73, 9.34], "Si101": [10.69, 8.48, 1.47], "Si102": [2.33, 8.04, 0.41], "Si103": [8.66, 6.42, 8.5], "Si104": [7.6, 1.76, 9.76], "Si105": [0.05, 3.86, 1.82], "Si106": [10.28, 10.24, 7.7], "Si107": [1.23, 8.39, 3.25], "Si108": [1.76, 1.75, 0.3], "Si109": [2.42, 5.86, 2.42], "Si110": [3.47, 8.23, 9.07]}}, "gap_in_hse06_ev": 5.14, "gap_in_r2scan_ev": 4.16, "levels": [{"charges": "0/−1", "above_valence_edge_in_hse06_ev": 4.32, "below_conduction_edge_in_hse06_ev": 0.82, "above_valence_edge_in_r2scan_ev": 3.58}, {"charges": "−1/−2", "above_valence_edge_in_hse06_ev": 3.79, "below_conduction_edge_in_hse06_ev": 1.34, "above_valence_edge_in_r2scan_ev": 3.15}, {"charges": "0/−2", "above_valence_edge_in_hse06_ev": 4.05, "below_conduction_edge_in_hse06_ev": 1.08, "above_valence_edge_in_r2scan_ev": 3.36}], "vertical_levels": [{"from_charge": "−1", "to_charge": "0", "above_valence_edge_in_hse06_ev": 2.68, "below_conduction_edge_in_hse06_ev": 2.45}, {"from_charge": "−1", "to_charge": "−2", "above_valence_edge_in_hse06_ev": 6.11, "below_conduction_edge_in_hse06_ev": -0.97, "notes_on_hse06": ["Here it lies within the conduction band."]}, {"from_charge": "−2", "to_charge": "−1", "above_valence_edge_in_hse06_ev": 1.39, "below_conduction_edge_in_hse06_ev": 3.75}], "u_by_charge_in_hse06_ev": {"−1": -0.53}, "states_in_hse06": [{"charge": "0", "unpaired_electrons": 0, "lowest_of_the_charges_tried_at_fermi_levels": "below 4.05 eV", "unpaired_electrons_tried_in_either_method": [0], "starts": {"HSE06": 1, "r²SCAN": 2}, "largest_force_ev_per_angstrom": 0.032}, {"charge": "−1", "unpaired_electrons": 1, "carriers": "bound", "correction_included_in_hse06_ev": 0.28, "atoms_with_most_spin": [{"atom": "Si93", "spin": 0.51, "bonds": "O at 1.68, N at 1.74, N at 1.94, N at 1.96 Å"}, {"atom": "N35", "spin": 0.11, "bonds": "Si at 1.68, Si at 1.72, Si at 1.96 Å"}], "other_minima": [{"uncorrected_energy_over_this_in_hse06_ev": 0.21, "unpaired_electrons": 1}, {"uncorrected_energy_over_this_in_hse06_ev": 0.45, "unpaired_electrons": 1}, {"uncorrected_energy_over_this_in_hse06_ev": 1.0, "unpaired_electrons": 1}], "unpaired_electrons_tried_in_either_method": [1], "starts": {"HSE06": 6, "r²SCAN": 11}, "largest_force_ev_per_angstrom": 0.016, "relaxed_positions_of_atoms_that_moved_over_0.15_angstrom": {"N16": [0.32, 9.19, 6.91], "N32": [8.24, 6.68, 2.0], "N35": [9.38, 8.01, 5.4], "O45": [8.99, 10.2, 6.88], "O50": [5.95, 7.24, 3.43], "Si93": [9.05, 7.05, 3.72]}}, {"charge": "−2", "unpaired_electrons": 0, "carriers": "bound", "lowest_of_the_charges_tried_at_fermi_levels": "above 4.05 eV", "correction_included_in_hse06_ev": 0.97, "shortest_new_or_shortened_unbridged_contacts_between_the_films_cations": ["Si88–Si93 at 2.44 Å"], "trapped_pairs": [{"what": "a pair of electrons", "mainly_on": [{"atom": "Si88", "share": 0.23, "bonds": "O at 1.66, N at 1.79, N at 1.89, Si at 2.44 Å"}, {"atom": "N35", "share": 0.17, "bonds": "Si at 1.68, Si at 1.72, Si at 1.94 Å"}, {"atom": "Si93", "share": 0.17, "bonds": "O at 1.68, N at 1.78, N at 1.94, N at 1.98, Si at 2.44 Å"}]}], "unpaired_electrons_tried_in_either_method": [0], "starts": {"HSE06": 1, "r²SCAN": 18}, "largest_force_ev_per_angstrom": 0.02, "relaxed_positions_of_atoms_that_moved_over_0.15_angstrom": {"N7": [5.71, 7.36, 6.17], "N16": [0.41, 9.17, 6.95], "N20": [4.52, 9.56, 4.94], "N29": [10.37, 7.89, 3.07], "N31": [2.68, 7.79, 6.13], "N35": [9.46, 8.06, 5.42], "O45": [9.06, 10.22, 6.9], "O50": [5.88, 7.16, 3.36], "Si77": [10.52, 7.6, 6.64], "Si88": [6.78, 7.72, 4.65], "Si91": [4.34, 8.41, 6.08], "Si93": [8.98, 7.07, 3.83], "Si106": [10.45, 10.24, 7.77], "Si107": [1.05, 8.36, 3.3]}}]}